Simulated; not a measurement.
{"formula": "BaPt2Zn5", "space_group": "Immm", "property": "plasma frequency and Fermi velocity", "method": {"name": "r²SCAN", "program": "The DFT code and BoltzTraP2 26.3.1", "known_error": "In our tests on 28 metals, its plasma frequencies missed the measured ones by 13% in the median and were mostly too high, most of all in the magnets Fe and FeSn, at 1.7 and 2.6 times the measured."}, "notes": ["BoltzTraP2 interpolated the bands from 1408 irreducible k-points. The sums over the Fermi surface are at 300 K, without spin–orbit coupling. The plasma frequency is Drude's, unscreened. All electrons are taken to have one mean free path λ, which isn't calculated. Correlations that make electrons heavier are left out."], "values": {"plasma_frequency_eV": 4.65, "rms_fermi_velocity_1e5_m_per_s": 6.15, "resistivity_times_mean_free_path_1e-16_ohm_m2": 15.9, "lowest_plasma_frequency_eV": 3.62, "highest_plasma_frequency_eV": 5.41, "resistivity_times_mean_free_path_along_best_axis_1e-16_ohm_m2": 12.8, "resistivity_times_mean_free_path_along_worst_axis_1e-16_ohm_m2": 24.0}, "structure": {"cell": {"a": 4.334, "b": 7.407, "c": 10.425}, "sites": [["Ba", "2a", 0, 0, 0], ["Pt", "4j", 0.5, 0, 0.2671], ["Zn", "2d", 0.5, 0, 0.5], ["Zn", "8l", 0, 0.178, 0.3123]], "relaxed_in": "r²SCAN", "starting_structure": "a calculated one from the Alexandria database"}, "ground_state": {"method": "r²SCAN", "program": "dft", "energy_above_hull_meV_per_atom": 51, "magnetic_order": "none"}, "notes_on_the_results": {"notes": ["The plasma frequency is 5.41 eV along a, 4.73 along b and 3.62 along c, with a root mean square of 4.65. On their own k-mesh, these sums have 0.46 states per eV and atom at the Fermi level.", "The resistivity times λ is 12.8 × 10⁻¹⁶ Ω m² along a, 14.6 along b and 24.0 along c, with a harmonic mean of 15.9."]}, "run_times": {"this_property": ["r²SCAN single point with band energies (8 atoms, 288 k-points, bands at 98 k-points): 38 s on 4 vCPUs (Intel Xeon).", "r²SCAN single point with band energies, 6 runs (8 atoms, 288 k-points): from 13 s (bands at 200 k-points) to 32 s (bands at 1,408 k-points) on 16 vCPUs (AMD EPYC), summing to 1.9 min.", "BoltzTraP2, band interpolation and Boltzmann transport, 4 runs (8 atoms, 5 bands): from 8 s (537 irreducible k-points) to 18 s (1,408 irreducible k-points) on 4 vCPUs (AMD EPYC), summing to 44 s.", "Together these used 37 vCPU-minutes."]}}